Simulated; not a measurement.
{"formula": "LaAu3Si", "space_group": "I4mm", "property": "surface energy and work function", "of": {"face": "(1 1 2)", "terminations": ["Au, with LaAu2 at 0.46 Å beneath it as cut", "Si, with LaAu2 at 0.80 Å beneath it as cut"]}, "method": {"name": "r²SCAN on a slab", "program": "dft", "known_error": "In our r²SCAN tests, work functions were 0.2 eV too low on average and up to 0.7 (37 faces of 16 crystals), and five elements' mean surface energies within 21% of measurement; compounds' are untested."}, "notes": ["The surface stress is rough: in our test on one face of a metal, it went from 0.8 to 1.9 N/m with the mesh and the thickness.", "The cut breaks 15.5 La–Au (3.33 to 3.51 Å), 10.3 Au–Au (2.85 to 3.20 Å), 5.2 Au–Si (2.48 Å) and 5.2 La–Si (3.50 Å) bonds per nm², for the two new faces together.", "The slab's two sides differ, so its energy and stress are their means, and any pair of numbers is in the order of the terminations.", "The slab is bare and stoichiometric. A learned potential (PET-OMat) chose its cut and starting positions, from which r²SCAN relaxed it, with its middle held. A reconstruction may have been missed, and no other thickness was tried.", "The values leave out spin–orbit coupling."], "structure": {"cell": {"a": 4.522, "c": 10.258}, "sites": [["La", "2a", 0, 0, 0], ["Au", "2a", 0, 0, 0.4076], ["Au", "4b", 0, 0.5, 0.2385], ["Si", "2a", 0, 0, 0.6395]], "relaxed_in": "r²SCAN", "starting_structure": "a calculated one from the Alexandria database", "slab": {"atoms": 30, "thickness_A": 16.3, "surface_cell": {"a": 6.04, "b": 6.4, "gamma": 90.0}}}, "values": {"mean_surface_energy_J_per_m2": 0.94, "work_function_eV": [3.82, 4.14], "mean_tensile_surface_stress_averaged_over_directions_N_per_m": 1.3, "outer_atoms_move_out_from_slab_middle_A": [{"Au": -0.22}, {"Si": -0.19}]}, "ground_state": {"method": "r²SCAN", "program": "dft", "energy_above_hull_meV_per_atom": 2, "magnetic_order": "none"}, "run_times": {"this_property": ["The learned potential PET-OMat, first guess at the structure, which DFT may not use (5 atoms): 10 s on 4 vCPUs (AMD EPYC).", "The learned potential PET-OMat, screening and relaxations of candidate slabs, 3 runs (at most 112 atoms): from 30 s (1 face) to 3.1 min (12 faces) on 16 vCPUs, summing to 4.2 min.", "r²SCAN relaxation in a fixed cell, 4 runs (cell with vacuum): from 15 s (15 atoms, 64 k-points, 5 steps) to 3.9 min (40 atoms, 32 k-points, 9 steps) on 16 vCPUs (Intel Xeon), summing to 6.9 min.", "r²SCAN single point, 4 runs: from 55 s (10 atoms, 960 k-points) to 2.4 min (40 atoms, 60 k-points, cell with vacuum) on 16 vCPUs (Intel Xeon), summing to 5.7 min.", "r²SCAN single point, 4 runs: from 60 s (15 atoms, 144 k-points, cell with vacuum) to 2.0 min (5 atoms, 1,944 k-points) on 4 vCPUs (Intel Xeon), summing to 5.2 min.", "Together these used 4.8 vCPU-hours.", "These runs were for 4 cuts of its faces together."]}}